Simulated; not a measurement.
{"formula": "CuV4S8", "space_group": "F-43m", "property": "optical response and colour of a metal", "method": {"name": "r²SCAN", "program": "dft", "known_error": "In our tests on 21 metals, its reflectance near 633 nm missed the measured one by 4 percentage points in the median, but by 19 to 28 in copper, TiN and AuAl₂, and in an earlier test by 38 in VN."}, "notes": ["The spectrum is that of independent particles, without local fields or spin–orbit coupling. The free electrons' damping isn't calculated, but taken as 0.1 eV. The transitions between bands are smeared by 0.1 eV, and their lifetimes, which would smooth peaks and dips, are left out.", "A reflectance is a flat surface's at normal incidence, and the colour is that of its mirror reflection in daylight. They and ε are means over polarisations. The film is free-standing and has that mean ε, and the sunlight is AM1.5G. The sphere is far smaller than the wavelength, and a value for a range is a mean over photon energy. The dip is the lowest clear local minimum from 390 to 750 nm, and its place is only rough.", "These are the figures of the magnetic order that is given, and can change much with that order. The plasma energy and colour can be far off if the moments are false.", "The lowest plasmon is taken as the first energy at which ε₁ rises through zero with an ε₂ under 2, or under 5 if that zero is sharp. The strongest peak of energy loss can lie far higher. Over 8 eV ε₁ often grazes zero, so the plasmon can be many eV wide, and another zero could have counted. Its energy hasn't been tested against measurement.", "The remaining notes are on the crystal's structure and ground state.", "Without a U, r²SCAN can turn an insulating sulfide or selenide with moments into a metal, as r²SCAN did GaV₄S₈ in our tests, though most such metals had no gap in HSE06 either.", "r²SCAN can give a metal moments that are too large, or that the real one lacks, and can choose the wrong order."], "structure": {"cell": {"a": 9.677}, "sites": [["Cu", "4a", 0, 0, 0], ["V", "16e", 0.3873, 0.3873, 0.3873], ["S", "16e", 0.1338, 0.1338, 0.1338], ["S", "16e", 0.6264, 0.6264, 0.6264]], "relaxed_in": "r²SCAN", "starting_structure": "a calculated one from the Alexandria database"}, "values": {"unscreened_plasma_energy_of_free_electrons_eV": 1.45, "lowest_plasmon_eV": 21.33, "interband_onset_eV": null, "reflectance_percent": {"450 nm": 33, "550 nm": 32, "633 nm": 39, "650 nm": 40}, "permittivity_at_633_nm": {"ε1": 5.1, "ε2": 11}, "dip_in_reflectance": {"wavelength_nm": 510, "reflectance_percent": 29}, "interband_ε2": {"0.5 eV": 7.4, "0.75 eV": 15, "1 eV": 7.6, "1.25 eV": 15, "1.5 eV": 12, "2 eV": 11, "3 eV": 8.5, "5 eV": 8.2}, "colour_CIELAB": {"L*": 64, "a*": 7, "b*": 0, "C*": 7}, "sunlight_absorbed_by_an_opaque_piece_percent": 62, "daylight_through_a_10_nm_film_percent": 45, "absorption_of_a_small_sphere_in_water_um2_per_um3": {"400 to 700 nm": 13, "700 to 1350 nm": 5.2}, "mean_interband_ε2_from_800_to_2500_nm": 12}, "ground_state": {"method": "r²SCAN", "program": "dft", "energy_above_hull_meV_per_atom": 6, "magnetic_order": "ferromagnetic"}, "notes_on_the_results": {"notes": ["The mean ε₁ first rises through zero at 0.37 eV, but with an ε₂ of 11 that is too damped to count as a plasmon. The lowest zero that is sharp, or has little loss, is the plasmon at 21.33 eV.", "Up to 8 eV, the mean ε₂ of the transitions between bands has local peaks of 16 at 0.7 eV, 15 at 1.3 eV and 11 at 3.9 eV. It is already over 1 at 0.3 eV, the lowest energy that is looked at, so no onset is given. A clear window, in which it stays under 1 just above the plasmon, is looked for only where the plasmon lies under 5 eV.", "Between 0.5 and 5 eV, a small sphere of it in water absorbs with its most prominent peak at 2.24 eV, where its cross-section for each volume is 14 μm² per μm³ and ε is 4.9 + 8.0i. By 5 eV that cross-section has risen further, to 54. The sphere's plasmon needs ε₁ near −3.5 and a small ε₂."]}, "run_times": {"this_property": ["r²SCAN single point with independent-particle optics (13 atoms, 432 k-points, 150 bands, k·p interpolation between the k-points, spin-polarised): 1.9 min on 4 vCPUs (AMD EPYC)."]}}